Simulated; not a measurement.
{"formula": "GeS0.5Se0.5", "space_group": "Pnma", "property": "random alloy", "of": {"alloy": "GeS1-xSex", "x": 0.5}, "method": {"name": "r²SCAN+rVV10 on a special quasirandom cell of 96 atoms, at 0 K and without the entropy of mixing; the gap is HSE06's without spin–orbit coupling, self-consistent on one k-point, plus what a dense mesh adds in the end members, and with degenerate band edges averaged", "program": "The DFT code, and icet 4.0 for the arrangement", "known_error": "In our tests on 150 semiconductors to which it gave 1 to 4 eV, HSE06 missed the measured gap by 0.3 eV on average, and was up to about 1 eV too narrow in ionic ones; in 15 alloys, mostly of tetrahedral semiconductors, its bowing was 0.2 eV off on average."}, "notes": ["A point with no name holds a band edge of an end member, and in the alloy may lie on a valley's slope.", "The distances are means over each shared site's 3 nearest atoms.", "The formation energy is relative to diamond Ge, trigonal Se and orthorhombic S₈.", "Coordinates of k are in the reciprocal axes of the conventional cell."], "caution": "Some of these results are doubtful; see the notes after them.", "values": {"band_gap_eV": 1.51, "band_gap_with_spin_orbit_eV": 1.5, "gap_type": null, "valence_top_at": "Γ", "conduction_bottom_at": "Γ", "gaps_to_the_conduction_edge_at_other_points_eV": {"near k = (0, 0.36, 0)": 1.54, "near k = (0, 0.48, 0.09)": 1.59, "near k = (0, 0.38, 0.22)": 1.61}, "bowing_at_this_x_eV": 0.05, "end_members_gaps_in_this_structure_eV": {"GeS": 1.69, "GeSe": 1.36}, "mixing_energy_meV_per_atom": 4.6, "interaction_parameter_eV_per_shared_site": 0.037, "formation_energy_eV_per_atom": -0.242, "density_g_per_cm3": 4.74, "volume_Å3_per_atom": 22.46, "volume_above_vegards_law_percent": 0.5, "mean_nearest_neighbour_distances_Å": {"Ge–S": 2.43, "Ge–Se": 2.55}}, "measured": ["Measured on undoped Ge2SeS (alloy, Pnma): band gap 1.38 eV (polarised absorption and photoreflectance).", "Measured on undoped Ge2SeS (alloy, Pnma): band gap 1.28 eV (optical absorption)."], "structure": {"cell": {"a": 10.79, "b": 3.697, "c": 4.503}, "sites": [["Ge", "4c", 0.1248, 0.25, 0.1229], [{"S": 0.5, "Se": 0.5}, "4c", 0.3493, 0.25, 0.9882]], "relaxed_in": "r²SCAN+rVV10", "starting_structure": "one between the relaxed GeS and GeSe, both begun in the structure of GeS, which is a measured one from the Crystallography Open Database"}, "ground_state": {"method": "r²SCAN+rVV10", "program": "dft", "energy_above_hull_meV_per_atom": 29}, "notes_on_the_results": {"notes": ["The direct and indirect gaps are too close to tell which is the smaller.", "Among measured and predicted phases the hull is of GeSe (R-3m), GeS2 (I-42d) and Ge, and lies 24 meV per atom below the end members in this structure, from which the mixing energy is taken.", "The structure is the supercell's average, in GeS's symmetry, and the atoms lie up to 0.12 Å from its sites. A learned potential took the relaxation's first steps, and DFT finished it.", "The GeSe on the hull lies 29 meV per atom below a measured form, which is in space group Pnma (COD 1528768).", "Another structure of this formula, one from the Materials Project in space group Pmc2_1, lies 2 meV per atom above the crystal, which counts as a tie, and has nearly the same volume."]}, "run_times": {"this_property": ["r²SCAN+rVV10 single point, 4 runs (8 atoms): from 9 s (60 k-points, spin-polarised) to 17 s (50 k-points, spin-polarised) on 4 vCPUs, summing to 53 s.", "r²SCAN+rVV10 relaxation, 3 runs (8 atoms): from 16 s (60 k-points, 9 steps) to 27 s (50 k-points, 9 steps) on 4 vCPUs, summing to 67 s.", "r²SCAN+rVV10 relaxation, 2 runs (9 steps): 16 s (8 atoms, 210 k-points) and 4.4 min (96 atoms, 2×2×2 k-mesh) on 16 vCPUs (AMD EPYC).", "r²SCAN+rVV10 single point with band energies, 6 runs (8 atoms): from 5 s (60 k-points, bands at 14 k-points) to 12 s (60 k-points, bands at 84 k-points) on 4 vCPUs, summing to 49 s.", "r²SCAN+rVV10 single point with band energies (96 atoms, 1 k-point, bands at 7 k-points): 73 s on 16 vCPUs (AMD EPYC).", "The learned potential PET-MAD, first guess at the structure, which DFT may not use (8 atoms): 9 s on 4 vCPUs (AMD EPYC).", "The learned potential PET-MAD, relaxations of the shaken end members, with the choice of their supercell (96 atoms): 68 s on 4 vCPUs (AMD EPYC).", "HSE06 single point with band energies, 4 runs (8 atoms, bands at 5 k-points): from 21 s (96 k-points) to 38 s (108 k-points) on 16 vCPUs (AMD EPYC), summing to 1.9 min.", "icet and the learned potential PET-MAD, search for a special quasirandom structure, and its relaxation to start DFT from (96 atoms): 71 s on 4 vCPUs (AMD EPYC).", "r²SCAN+rVV10+SOC single point with band energies, 2 runs (8 atoms, 12 k-points, bands at 5 k-points): 12 to 15 s each on 4 vCPUs (AMD EPYC).", "HSE06 single point with unfolded bands (96 atoms, 1 k-point, bands at 5 k-points): 36 min on 32 vCPUs (AMD EPYC).", "Together these used 22 vCPU-hours.", "Its runs, timed or not, include those on its pure end members."]}}